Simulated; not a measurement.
{"formula": "MgB2", "space_group": "P6/mmm", "property": "relaxed structure and ground state", "method": {"name": "r²SCAN+rVV10", "program": "dft", "in_general": "The crystal is relaxed with density functional theory in a plane-wave PAW code, using r²SCAN+rVV10, with spin. That is r²SCAN, a meta-GGA functional, with the nonlocal rVV10 term for dispersion forces. DFT starts from a learned potential's guess (PET-MAD or PET-OMat) where that lies near the starting structure, and from the starting structure too where the guess goes far. A few collinear magnetic orders are tried wherever a moment survives, and the relaxation keeps the starting symmetry unless such an order lowers it. All this is at 0 K, for perfectly ordered crystals, without zero-point energy, spin–orbit coupling or a Hubbard U."}, "values": {"volume_Å3_per_atom": 9.52, "density_g_per_cm3": 2.67, "formation_energy_eV_per_atom": -0.187, "cohesive_energy_eV_per_atom": 4.99, "band_gap_eV": 0.0, "magnetic_order": "none"}, "structure": {"cell": {"a": 3.066, "c": 3.506}, "sites": [["Mg", "1a", 0, 0, 0], ["B", "2d", "1/3", "2/3", 0.5]], "relaxed_in": "r²SCAN+rVV10", "starting_structure": "a measured one from the Crystallography Open Database", "before_relaxation": {"space_group": "P6/mmm", "cell": {"a": 3.085, "c": 3.523}, "sites": [["Mg", "1a", 0, 0, 0], ["B", "2d", "1/3", "2/3", 0.5]]}}, "measured": ["Measured at an unlisted temperature: a = 3.085 Å and c = 3.523 Å (J. Appl. Chem. USSR, engl. trans. 44, 970, 1971; COD 1000026). The relaxed volume is 1.7% smaller."], "notes_on_the_results": {"notes": ["Relaxed MgB₂: space group P6/mmm, 3 atoms in the primitive cell, 9.52 Å³ per atom, 2.67 g/cm³", "Neighbours: Mg has 12 B at 2.49 Å and 6 Mg at 3.07 Å. B has 3 B at 1.77 Å and 6 Mg at 2.49 Å.", "Formation energy: −0.187 eV per atom, from hcp Mg (space group P6_3/mmc) and α-rhombohedral B (space group R-3m).", "Cohesive energy: 4.99 eV per atom, from free atoms. The elements' own are Mg 1.82, B 6.30.", "Magnetism: no moments survive from a start with parallel spins.", "Band gap (r²SCAN+rVV10): none, so it is a metal. The density of states at the Fermi level, averaged over about 0.1 eV, is 0.22 per eV per atom."]}, "run_times": {"this_calculation": ["r²SCAN+rVV10 single point, 3 runs (3 atoms): from 2 s (448 k-points, spin-polarised) to 4 s (1,440 k-points, light settings) on 4 vCPUs (Intel Xeon), summing to 10 s.", "r²SCAN+rVV10 relaxation (3 atoms, 1,584 k-points, 5 steps): 5 s on 4 vCPUs (Intel Xeon).", "r²SCAN+rVV10 relaxation (3 atoms, 9,196 k-points, 5 steps): 15 s on 16 vCPUs (Intel Xeon).", "r²SCAN+rVV10 single point with band energies (3 atoms, 1,859 k-points, bands at 500 k-points): 3 s on 4 vCPUs (Intel Xeon).", "Together these used 5.2 vCPU-minutes."]}}